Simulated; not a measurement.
{"formula": "CaMg3Al2", "space_group": "C2/m", "property": "optical response and colour of a metal", "method": {"name": "r²SCAN", "program": "dft", "known_error": "In our tests on 21 metals, its reflectance near 633 nm missed the measured one by 4 percentage points in the median, but by 19 to 28 in copper, TiN and AuAl₂, and in an earlier test by 38 in VN."}, "notes": ["The spectrum is that of independent particles, without local fields or spin–orbit coupling. The free electrons' damping isn't calculated, but taken as 0.1 eV. The transitions between bands are smeared by 0.1 eV, and their lifetimes, which would smooth peaks and dips, are left out.", "A reflectance is a flat surface's at normal incidence, and the colour is that of its mirror reflection in daylight. They and ε are means over polarisations. The film is free-standing and has that mean ε, and the sunlight is AM1.5G. The sphere is far smaller than the wavelength, and a value for a range is a mean over photon energy.", "The lowest plasmon is taken as the first energy at which ε₁ rises through zero with an ε₂ under 2, or under 5 if that zero is sharp. The strongest peak of energy loss can lie far higher. Over 8 eV ε₁ often grazes zero, so the plasmon can be many eV wide, and another zero could have counted. Its energy hasn't been tested against measurement."], "structure": {"cell": {"a": 16.824, "b": 4.674, "c": 7.421, "beta": 109.06}, "sites": [["Ca", "4i", 0.1157, 0, 0.1826], ["Mg", "4i", 0.0721, 0, 0.7027], ["Mg", "4i", 0.3038, 0, 0.0763], ["Mg", "4i", 0.3799, 0, 0.5013], ["Al", "4i", 0.2358, 0, 0.6489], ["Al", "4i", 0.4796, 0, 0.1562]], "relaxed_in": "r²SCAN", "starting_structure": "a calculated one from the Alexandria database"}, "values": {"unscreened_plasma_energy_of_free_electrons_eV": 4.16, "least_unscreened_plasma_energy_over_polarisations_eV": 3.2, "polarisation_of_plasmon_and_onset": "in the direction in which the crystal conducts best", "lowest_plasmon_eV": 11.83, "interband_onset_eV": null, "reflectance_percent": {"450 nm": 74, "550 nm": 72, "633 nm": 71, "650 nm": 71}, "permittivity_at_633_nm": {"ε1": -17, "ε2": 27}, "interband_ε2": {"0.5 eV": 68, "0.75 eV": 54, "1 eV": 59, "1.25 eV": 50, "1.5 eV": 39, "2 eV": 25, "3 eV": 9.1, "5 eV": 2.4}, "plasmonic_quality_−ε1/ε2_at_633_nm": 0.63, "colour_CIELAB": {"L*": 88, "a*": -1, "b*": -2, "C*": 2}, "sunlight_absorbed_by_an_opaque_piece_percent": 28, "daylight_through_a_10_nm_film_percent": 17, "width_of_hyperbolic_range_eV": 0.0, "absorption_of_a_small_sphere_in_water_um2_per_um3": {"400 to 700 nm": 11, "700 to 1350 nm": 3.1}, "mean_interband_ε2_from_800_to_2500_nm": 54}, "ground_state": {"method": "r²SCAN", "program": "dft", "energy_above_hull_meV_per_atom": 100, "magnetic_order": "none"}, "notes_on_the_results": {"notes": ["The free electrons' plasma energy is 4.16 eV (4.6 at 23° from c, 4.5 along b and 3.2 at 42° from a). The plasmon is given for light polarised in the direction in which the crystal conducts best. With the transitions between bands, the lowest plasmon lies at 11.83 eV, where that polarisation's ε₁ rises through zero and ε₂, with the free electrons' part, is 0.10.", "For light polarised in the direction in which the crystal conducts best, the ε₂ of the transitions between bands is already over 1 at 0.3 eV, the lowest energy that is looked at, so no onset is given. A clear window, in which it stays under 1 just above the plasmon, is looked for only where the plasmon lies under 5 eV.", "At 633 nm, depending on the polarisation, the reflectance runs from 68 to 76%, a contrast of 8 points.", "The absorption of a small sphere of it in water has no strong, clear peak between 0.5 and 5 eV, but rises to 192 μm² per μm³ by 5 eV. The sphere's plasmon needs ε₁ near −3.5 and a small ε₂.", "From 0.40 eV to 1.18 eV, ε₁ is negative for one polarisation and positive for another. But to count as hyperbolic it has to be larger in size than ε₂ in both, and no such range is 0.05 eV wide. Within that stretch it comes nearest at 0.66 eV, where ε is −27 + 51i along b and 30 + 55i at 43° from a."]}, "run_times": {"this_property": ["r²SCAN single point with independent-particle optics (12 atoms, 243 k-points, 136 bands, k·p interpolation between the k-points): 49 s on 16 vCPUs (Intel Xeon)."]}}